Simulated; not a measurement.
{"formula": "Ca2SbO2Se2", "space_group": "C2/m", "property": "Mössbauer parameters", "of": {"nucleus": "121Sb"}, "method": {"name": "r²SCAN", "program": "dft", "known_error": "In our tests its isomer shifts missed 16 measured ones by 0.5 mm/s on average, and its quadrupole couplings missed 83 measured ones of various elements, three of them Sb's, by 10% in the median."}, "notes": ["The parameters are for atoms at rest. Velocities are for the γ ray of 37.13 keV. The coupling is eQVzz, for the ground level's tabulated quadrupole moment Q of −543 mb (Stone, IAEA, INDC(NDS)-0833, 2021).", "The isomer shift is against InSb, from the density at the nucleus by a straight line that is fitted to the measured shifts of 16 sites. In our tests that line put InSb itself at +0.47 mm/s, and not at zero. How well it ranks similar crystals hasn't been tested.", "Spin–orbit coupling is left out, which can move the gradients at and beside Sb. In our tests it moved some heavy elements' by next to nothing, and Bi's in Bi₂Se₃ by over half."], "values": {"sites": {"Sb": {"isomer_shift_mm_per_s": -2.89, "quadrupole_coupling_mm_per_s": 2.88, "Vzz_1e21_V_per_m2": -6.56, "asymmetry": 0.75, "Vzz_axis": "towards a neighbouring O"}}}, "structure": {"cell": {"a": 12.221, "b": 3.776, "c": 7.177, "beta": 121.93}, "sites": [["Ca", "4i", 0.1959, 0, 0.7611], ["Sb", "2a", 0, 0, 0], ["O", "4i", 0.1908, 0, 0.0796], ["Se", "4i", 0.445, 0, 0.6797]], "relaxed_in": "r²SCAN", "starting_structure": "a calculated one from the Alexandria database"}, "ground_state": {"method": "r²SCAN", "program": "dft", "energy_above_hull_meV_per_atom": 131, "magnetic_order": "none"}, "notes_on_the_results": {"notes": ["By Löwdin's projections, Sb's valence shell holds 1.62 s and 2.17 p electrons, of which the p orbital along the axis of Vzz holds 0.62 electrons, and the two across it 0.77 each on average. These counts move charge from anions to cations, so they compare only between sites with like neighbours, and to about 0.03 electron. In our tests an imbalance of under 0.2 electron followed the gradient poorly. In a few test crystals an s electron was worth about −19 mm/s of shift, and a p electron +1."]}, "run_times": {"this_property": ["r²SCAN single point with electric field gradients, 2 runs (7 atoms): 12 s (1,458 k-points) and 26 s (3,024 k-points) on 16 vCPUs (AMD EPYC).", "r²SCAN single point (7 atoms, 675 k-points): 12 s on 16 vCPUs (AMD EPYC).", "Together these used 13 vCPU-minutes."]}}